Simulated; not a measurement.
{"formula": "La4Al", "space_group": "C2/m", "property": "Bader charges", "method": {"name": "r²SCAN, with Bader's analysis of the density", "program": "our DFT code", "known_error": "In our tests on over 100 crystals, our DFT code's and VASP's mean charges of an element differed by 0.01 e in the median, and by about 0.3 e at most, in perchlorates, where our DFT code's match a calculation with all the electrons."}, "notes": ["Sites are numbered by element in the order of the structure's list, and are given only where an element's atoms differ by 0.05 e or more.", "A Bader charge is not an oxidation state: in a salt it's usually smaller, and in an alloy it also counts how the atoms share the space.", "Our own script averages the atoms' charges, and gives any maximum of the density on a bond between two like atoms of a non-metal or metalloid to those atoms.", "The remaining notes are on the crystal's structure and ground state.", "r²SCAN can give a metal moments that are too large, or that the real one lacks, and can choose the wrong order."], "caution": "Some of these results are doubtful; see the notes after them.", "values": {"mean_charges_e": null}, "structure": {"cell": {"a": 12.183, "b": 5.422, "c": 10.557, "beta": 109.11}, "sites": [["La", "4i", 0.019, 0, 0.3387], ["La", "4i", 0.1246, 0, 0.0072], ["La", "4i", 0.3279, 0, 0.8006], ["La", "4i", 0.3371, 0, 0.4474], ["Al", "4i", 0.397, 0, 0.1647]], "relaxed_in": "r²SCAN", "starting_structure": "a calculated one from the Alexandria database"}, "ground_state": {"method": "r²SCAN", "program": "our DFT code", "energy_above_hull_meV_per_atom": 46, "magnetic_order": "ferromagnetic"}, "notes_on_the_results": {"notes": ["A run for this analysis departs from the ground state's: a moment differs by 0.35 μB. So one of the two isn't converged, or they are in different states. For that reason its figures, which follow, don't count as the crystal's values.", "Bader charges, in e, as each element's mean: La +0.38 and Al −1.54.", "Where an element's atoms differ, their charges by site are: La1 +0.32, La2 +0.38, La3 +0.60 and La4 +0.24.", "The atoms' regions have mean volumes, in Å³, of: La 32.5 and Al 34.9."]}, "run_times": {"this_property": ["Our DFT code, r²SCAN single point with Bader charges, 2 runs (10 atoms, 288 k-points, spin-polarised): 70 to 86 s each on 16 vCPUs (AMD EPYC)."]}}